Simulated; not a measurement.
{"formula": "Cs2RbHg2Br7", "space_group": "I4/mmm", "property": "spin–orbit splittings at the band edges", "method": {"name": "r²SCAN with spin–orbit coupling", "program": "dft", "known_error": "In our tests on 11 semiconductors with no atom heavier than tellurium, r²SCAN's split-off energies were typically 5% under the measured ones (in Carrier and Wei, arXiv:cond-mat/0403409), while its gaps are usually too narrow, and its spin splittings have had only one test against measurement (Sakano et al., arXiv:1205.3005)."}, "notes": ["The bands, and so the gap, were made self-consistent with spin–orbit coupling, with no atom moved.", "The crystal has an inversion, which with time reversal keeps every level twofold, so no band's spins are split.", "Coordinates of k are in the reciprocal axes of the conventional cell."], "caution": "The crystal's structure or ground state is in some doubt; see the notes after the results.", "values": {"r²SCAN_gap_without_the_coupling_eV": 0.29, "r²SCAN_gap_with_the_coupling_eV": 0.24, "valence_top_at": "near k = (0.5, 0.5, 0.17)", "conduction_bottom_at": "Γ", "valence_spin_splitting_meV": 0, "valence_spin_splitting_coefficient_α_eV_Å": 0, "conduction_spin_splitting_meV": 0, "conduction_spin_splitting_coefficient_α_eV_Å": 0}, "structure": {"cell": {"a": 5.552, "c": 28.228}, "sites": [["Cs", "4e", 0, 0, 0.1769], ["Rb", "2a", 0, 0, 0], ["Hg", "4e", 0, 0, 0.4001], ["Br", "2b", 0, 0, 0.5], ["Br", "4e", 0, 0, 0.3037], ["Br", "8g", 0, 0.5, 0.0906]], "relaxed_in": "r²SCAN+rVV10", "starting_structure": "a calculated one from the Alexandria database"}, "ground_state": {"method": "r²SCAN+rVV10", "program": "dft", "energy_above_hull_meV_per_atom": 22, "magnetic_order": "none"}, "notes_on_the_results": {"notes": ["Without the coupling, the valence edge at the zone-boundary point k = (0.5, 0.5, 0) has three levels within 84 meV. With it, the second pair of levels there lies 21 meV lower than the first, and the third 89 meV lower. The closest fit to one threefold level has a split-off energy of 24 meV. That doesn't count as a value, since unrelated levels can fit so small an energy by chance.", "Without the coupling, the conduction edge isn't a threefold level that lies clear of the other bands, so it gets no split-off energy.", "The remaining notes are on the crystal's structure and ground state.", "In r²SCAN+rVV10, a gap as narrow as this crystal's is often half the real one, or less."]}, "run_times": {"this_property": ["r²SCAN single point, 2 runs (12 atoms): 8 s (25 k-points) and 25 s (100 k-points) on 4 vCPUs (Intel Xeon).", "r²SCAN single point with band energies (12 atoms, 64 k-points, bands at 46 k-points): 10 s on 16 vCPUs (Intel Xeon).", "r²SCAN single point with band energies (12 atoms, 64 k-points, bands at 16 k-points): 17 s on 4 vCPUs (Intel Xeon).", "r²SCAN+SOC single point with band energies (12 atoms, 49 k-points, with a search for the band edges over many further k-points): 19 s on 16 vCPUs (Intel Xeon).", "Together these used 11 vCPU-minutes."]}}